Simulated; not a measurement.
{"formula": "SrCu2GeSe4", "space_group": "Ama2", "property": "point defect", "of": {"defect": "Cu vacancy"}, "method": {"name": "DD-RSH-CAM supercell at one k-point, with the atoms held where r²SCAN left them after a search in PBEsol, and corrected for its size", "program": "VASP 6.6.1, with our DFT code for the band gap and the permittivities, and pydefect 0.10.1 for the correction"}, "notes": ["Charges from +1 to −1 were calculated, in a supercell of 48 atoms whose images lie 10.8 Å apart. There, at one mean-value k-point, away from Γ, VASP relaxed six defect structures with PBEsol, and then, with r²SCAN, the best at each charge that the defect held. A relaxation stops, often at its first step in the second functional, once it is predicted to gain under 4 meV more in the first or 8 meV in the second, and that gain is counted. One that runs out of steps may have up to 50 meV left. The size correction (after Kumagai and Oba) uses a static permittivity of 11.5 to 12.7 by axis.", "The remaining notes are on the crystal's structure and ground state.", "r²SCAN puts Cu's and Ag's filled d levels too high, so such a compound's gap is typically 0.6 to 1.1 eV too narrow, and can close."], "caution": "Some of these results are doubtful; see the notes after them.", "structure": {"cell": {"a": 10.763, "b": 10.816, "c": 6.57}, "sites": [["Sr", "4a", 0, 0, 0], ["Cu", "8c", 0.1301, 0.2189, 0.4054], ["Ge", "4b", 0.25, 0.3536, 0.903], ["Se", "4b", 0.25, 0.0522, 0.2451], ["Se", "4b", 0.25, 0.3934, 0.2587], ["Se", "8c", 0.0765, 0.2471, 0.7589]], "relaxed_in": "r²SCAN", "starting_structure": "a calculated one from the Materials Project"}, "values": {"host_band_gap_eV": 2.23, "stable_charges": [0, -1], "transition_levels": [{"charges": "0/-1", "above_valence_band_eV": 0.61, "below_conduction_band_eV": 1.63}]}, "ground_state": {"method": "r²SCAN", "program": "our DFT code", "energy_above_hull_meV_per_atom": 12, "magnetic_order": "none"}, "notes_on_the_results": {"notes": ["VASP then ran DD-RSH-CAM on two of the defect's structures and on the perfect cell, with the atoms held. Those are the states that were stable in r²SCAN or might become so, and the hybrid hasn't tested any other charge. The valence-band top is the perfect cell's highest level, moved by r²SCAN's step from its k-point to the true top, and the gap of 2.2 eV is DD-RSH-CAM's by our DFT code. DD-RSH-CAM's share of exact exchange falls from 100% at short range to 12% at long range, which is the inverse of the crystal's electronic permittivity, and is half way between at 0.4 Å. In our tests DD-RSH-CAM gives Cu₂O its measured gap, but makes those of CuCl, CuBr and CuI 0.5 to 0.8 eV too wide.", "As the Fermi level rises through the gap, the defect's charge goes from 0 to −1. (0/−1) lies 0.61 eV above the valence-band top and 1.63 eV below the conduction-band bottom. No positive state was found to be stable in the gap.", "Counting from the valence-band top, the study from r²SCAN's energies, in HSE06's gap of 1.7 eV, has (0/−1) shallow, about 0.09 eV from the valence-band top by a hydrogen-like model.", "At a charge of −1, its 4 nearest Se (at first 2.41 to 2.48 Å away) move by under 0.05 Å on average, and its nearest Cu (at first 2.58 Å away) moves about 0.1 Å inwards. At a charge of 0, with one unpaired electron and 81% of the atoms' spin on one Cu, its 4 nearest Se (at first 2.41 to 2.48 Å away) move by under 0.05 Å on average, and its nearest Cu (at first 2.58 Å away) moves about 0.05 Å inwards.", "At a charge of 0, DD-RSH-CAM leaves a force of 0.7 eV/Å, net of any in the perfect cell, on an atom, so that state might gain up to some tenths of an eV by relaxing."], "on_the_method": {"known_error": "This sort of defect wasn't checked systematically, but donors' levels deeper than 0.1 eV were 0.4 eV from measured ones on average, and anion vacancies' 0.2 eV."}}, "run_times": {"this_property": ["Our DFT code, r²SCAN DFPT permittivity and Born charges with their ground state (16 atoms, 75 k-points, 320-point k-mesh for the density and further k-points of its own for the field's response): 3.0 min on 16 vCPUs (AMD EPYC).", "Our DFT code, RPA@r²SCAN dielectric matrix at one q-point with its ground state (16 atoms, 3 k-points, 1,595 empty bands, 150 eV screening cutoff): 55 s on 16 vCPUs (AMD EPYC).", "Our DFT code, DD-RSH-CAM single point (16 atoms, 63 k-points): 5.5 min on 16 vCPUs (Intel Xeon).", "Our DFT code, DD-RSH-CAM's screened stand-in single point with band energies (16 atoms, 63 k-points, bands at 3 k-points): 5.1 min on 16 vCPUs (AMD EPYC).", "Our DFT code, r²SCAN single point (16 atoms, 32 k-points): 11 s on 4 vCPUs (Intel Xeon 6975P-C).", "Our DFT code, HSE06 single point with band energies (16 atoms, 63 k-points, bands at 3 k-points): 6.8 min on 16 vCPUs (Intel Xeon).", "Our DFT code, r²SCAN single point with band energies (16 atoms, 63 k-points, bands at 4 k-points): 29 s on 4 vCPUs (Intel Xeon).", "Our DFT code, r²SCAN DFPT Γ-point phonons, permittivity and Born charges with their ground state (16 atoms, 75 k-points, 320-point k-mesh for the density and further k-points of its own for the field's response): 8.2 min on 16 vCPUs (AMD EPYC).", "pydefect, finite-size charge corrections, 6 runs: 2 to 4 s each on 4 vCPUs, summing to 15 s.", "Its runs, timed or not, include those on the perfect crystal, and the semilocal search for the defect's structures."]}}